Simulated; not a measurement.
{"title": "HCl splitting its H–Cl bond, from starts over Ga and SbH, on bare GaSb(110) (after 1 HCl)", "sort": "an anion's further protonation", "process": "chemical etching, by neutral molecules or atoms in a vacuum, with no ions, light or solvent", "equation": "*SbH + HCl(g) → Cl (on 1 Ga) + *SbH–H", "notation": "A star marks an atom that is bound to the rest of the solid, a dot a dangling bond, and (g) one molecule or atom in the gas. A cation is written with every halogen that touches it, shared ones included, and without its other anions, so that isn't its valence.", "surface": "bare GaSb(110). The surface had already been through *Ga + *Sb + HCl(g) → *Ga–Cl + *Sb–H. Each earlier step gave the lowest such product that a search found, whatever its barrier.", "molecules": ["HCl, hydrogen chloride"], "series": [{"series": "A molecule parts over two of the surface's atoms (the etchant: HX; the proton's relay: none; the surface: bare GaSb(110); the earlier steps: 1 × HX on one Sb; the atoms to which its halves are drawn: Ga and SbH)", "what_changes": "the halogen X", "here": "Cl"}], "method": {"slab": "The slab was cut from the bulk crystal, with 5 atomic layers and a bare, relaxed back. The lowest 2 are held. For this record DFT relaxed all but the 24 held atoms of the slab's 62 (Ga₃₀Sb₃₀HCl), in a periodic cell of 12.95 by 12.21 Å at 90° (1.58 nm²) that is 25 Å high. The cell's sides and the held atoms' places were set beforehand, with our DFT code, another plane-wave PAW code.", "dft": "Plane-wave PAW DFT in VASP 6.6.1, with a cutoff of 500 eV, a 2×2 mesh of k-points shifted from Γ by 0.5 and 0.5 of a step, Gaussian smearing of 0.01 eV and a dipole correction. Each gas is one molecule in a box, at the same cutoff. The PAW datasets are VASP's Cl_h, Ga_d, H_GW and Sb_GW, whose projectors are applied in real space on slabs. Structures were converged on r²SCAN+rVV10's own forces, to 0.045 eV/Å unless a doubt says otherwise, by our optimiser, in which a learned potential only chooses the next point. Each energy is then a single point from a fresh start, with its total moment held at a whole number. Where a closed shell on a slab had orbitals that polarise easily, or a narrow gap, a start with opposed moments was tried too, and a triplet if that won, if the gap was narrow or, in r²SCAN+rVV10, if one atom had filled and empty levels close together. A molecule with a small gap was tried at other total moments. Other methods began from r²SCAN+rVV10's moments, and on a slab kept an open shell's total. The lowest state is given, and that search can miss a lower one. The values in HSE06-D3(BJ), rev-vdW-DF2 and RPBE are such single points on r²SCAN+rVV10's structures, and not those methods' own minima or saddles. RPBE has no dispersion term, so can put a state that dispersion binds, as it does a large adsorbed molecule, far too high. Short launches in RPBE start each run, seed its spins, and print the charges of r²SCAN+rVV10's orbitals, which they then hold still. Their energies and forces, of which VASP can warn, aren't used. HSE06's exact exchange is on VASP's coarser grid (PRECFOCK = Fast), which by an estimate puts about 1% of such cases off by 0.02 to 0.05 eV, or over 10% of a small value.", "search": "Paths were searched with the potential PET-MAD (PET-MAD-S 1.6, learned from r²SCAN without spin), with D3(BJ) added. From 3 choices of reacting atoms it relaxed 97 poses with the bonds half made, tried to climb from 3 of them to saddles, and drove the bonds from 10 other starts, and found 9 paths, repeats included. 5 of the lowest paths were then tried in DFT. The record gives one that runs downhill from the gas if there is one, and otherwise the lowest, preferring those without side reactions. Each saddle has a negative curvature in DFT, and was followed down on both sides. A lower path, or another reaction altogether, may exist. Any barrier between the gas and the path's start wasn't searched for in DFT. Beside those counts, a second search from 23 new starts, with another learned potential, offered DFT two further paths.", "zero_point_terms": "They are harmonic, from the vibrations of 9 atoms at and around the reacting bonds, with all the others held. DFT's are from central differences of 0.03 Å, which soften the turning of an X–H, so that a free H₂'s or HF's reads up to about 200i cm⁻¹. "}, "known_errors": ["This sort of step hasn't been checked against measurements. Where 17 saddles from the same search were set against experiments, mostly for small molecules on silicon and metals, r²SCAN+rVV10's energy from the gas was off by 0.38 eV on average (70% of their mean size), and too low in 16. These checks, and any counts of repeated searches, are from calculations in our DFT code, another code. The quickest 26 of 28 steps that were searched afresh in both codes had the same sort of outcome, though in one a search found only a part of the path. Their r²SCAN+rVV10 barriers and other energies differed by a mean 0.018 eV (under 2%), and by at most 0.05 eV but for two reaction energies (0.13 and 0.28 eV), whose searches probably found different products. The other 2 weren't compared.", "In a random 44 steps with a whole barrier, a harder search from another seed moved that by a mean 0.04 eV (3%), and lowered no highest saddle by over 0.05 eV, but in two it found only a barrier 0.3 or 0.5 eV (5 or 48%) higher. Of eight with a partial or stray path, it lowered one by 1.05 eV (75% of those barriers' mean). Of 11 with no barrier, it gave a saddle in one. ", "Energies are electronic ones, extrapolated to no smearing, with no zero-point, thermal or entropy terms and no spin–orbit coupling. They hold for this slab and coverage, and the slab's size wasn't varied for this case.", "A surface that earlier steps prepared may not be in its lowest form. "], "reacting_bonds": {"mechanism_searched": "The molecule's Cl is drawn towards Ga, but may end elsewhere. Its H goes to SbH.", "site_and_mechanism": "over two bonded atoms", "bonds_to_form": ["Sb55–H64"], "bonds_to_break": ["Cl63–H64"], "pairs_that_the_search_drew_together": ["Ga51–Cl63"], "bonds_free_to_break_or_stay": ["Ga51–Sb55"]}, "outcome": "One saddle was found on the path.", "values": [{"quantity": "barrier", "definition": "The energy of the saddle less that of the path's start.", "eV": {"r²SCAN+rVV10": 0.76, "HSE06-D3(BJ)": 0.84, "rev-vdW-DF2": 0.69, "RPBE": 0.67}, "agreement": "The slab's 3 methods with dispersion span 0.15 eV, or 20% of r²SCAN+rVV10's value.", "zero_point_term_to_add_eV": {"r²SCAN+rVV10": -0.09}}, {"quantity": "saddle's energy from the gas", "definition": "The energy of the saddle less that of the reactants apart. It's negative where the saddle lies below the gas's level.", "eV": {"r²SCAN+rVV10": 0.12, "HSE06-D3(BJ)": 0.18, "rev-vdW-DF2": 0.12, "RPBE": 0.57}, "agreement": "The slab's 3 methods with dispersion agree on the sign, and span 0.06 eV, or 50% of r²SCAN+rVV10's value. RPBE, without dispersion, has the same sign as r²SCAN+rVV10.", "zero_point_term_to_add_eV": {"r²SCAN+rVV10": -0.06}}, {"quantity": "reverse barrier", "definition": "The energy of the saddle less that of the path's end.", "eV": {"r²SCAN+rVV10": 0.61, "HSE06-D3(BJ)": 0.63, "rev-vdW-DF2": 0.54, "RPBE": 0.57}, "agreement": "The slab's 3 methods with dispersion span 0.09 eV, or 15% of r²SCAN+rVV10's value.", "zero_point_term_to_add_eV": {"r²SCAN+rVV10": -0.07}}, {"quantity": "adsorption energy", "definition": "The energy of the path's start less that of the reactants apart. It's negative where the gas binds, before it reacts. Only places near the reacting sites were searched.", "eV": {"r²SCAN+rVV10": -0.64, "HSE06-D3(BJ)": -0.66, "rev-vdW-DF2": -0.57, "RPBE": -0.1}, "agreement": "The slab's 3 methods with dispersion agree on the sign, and span 0.09 eV, or 14% of r²SCAN+rVV10's value. RPBE, without dispersion, has the same sign as r²SCAN+rVV10.", "zero_point_term_to_add_eV": {"r²SCAN+rVV10": 0.03}}, {"quantity": "reaction energy", "definition": "The energy of the path's end less that of the reactants apart. It's negative where the step releases energy. The product is the minimum in which this path ends, and may not be the lowest.", "eV": {"r²SCAN+rVV10": -0.48, "HSE06-D3(BJ)": -0.46, "rev-vdW-DF2": -0.42, "RPBE": 0.0}, "agreement": "The slab's 3 methods with dispersion agree on the sign, and span 0.06 eV, or 12% of r²SCAN+rVV10's value.", "zero_point_term_to_add_eV": {"r²SCAN+rVV10": 0.01}}], "rate_constants": {"about": "log₁₀ of rates in s⁻¹ over one saddle at one site, by harmonic transition-state theory. Each takes its method's energies, and r²SCAN+rVV10's quantum vibrations of the atoms that the zero-point terms cover, with those under 50 cm⁻¹ raised to that. The spread is that of the methods with dispersion. It isn't the whole error, since tunnelling, other paths, anharmonic motion and the other atoms' entropy are left out. None is given where a barrier is too low for the theory, or from a molecule that the method binds by under 3kT. They haven't been checked against measurements, and aren't rates of growth or etching.", "tables": [{"of": "From the gas over the saddle. It's for a free site and an ideal gas at 1 Torr, and holds while adsorbed molecules mostly desorb again. None is given where they would mostly fill the site.", "rates": [{"celsius": 25, "log10_per_second": {"r²SCAN+rVV10": null, "HSE06-D3(BJ)": null, "rev-vdW-DF2": 1.9, "RPBE": -5.7}}, {"celsius": 250, "log10_per_second": {"r²SCAN+rVV10": 2.4, "HSE06-D3(BJ)": 1.9, "rev-vdW-DF2": 2.4, "RPBE": -1.9}, "spread_in_decades": 0.5}, {"celsius": 600, "log10_per_second": {"r²SCAN+rVV10": 2.8, "HSE06-D3(BJ)": 2.5, "rev-vdW-DF2": 2.8, "RPBE": 0.2}, "spread_in_decades": 0.3}]}, {"of": "From the path's start over the saddle. The molecule can desorb instead, so this doesn't rank gases by how readily they react.", "rates": [{"celsius": 25, "log10_per_second": {"r²SCAN+rVV10": 1.4, "HSE06-D3(BJ)": 0.1, "rev-vdW-DF2": 2.6, "RPBE": null}, "spread_in_decades": 2.5}, {"celsius": 250, "log10_per_second": {"r²SCAN+rVV10": 6.5, "HSE06-D3(BJ)": 5.7, "rev-vdW-DF2": 7.1, "RPBE": null}, "spread_in_decades": 1.4}, {"celsius": 600, "log10_per_second": {"r²SCAN+rVV10": 9.2, "HSE06-D3(BJ)": 8.8, "rev-vdW-DF2": 9.6, "RPBE": null}, "spread_in_decades": 0.8}]}, {"of": "Backwards from the path's end over the saddle.", "rates": [{"celsius": 25, "log10_per_second": {"r²SCAN+rVV10": 3.3, "HSE06-D3(BJ)": 2.8, "rev-vdW-DF2": 4.3, "RPBE": 3.9}, "spread_in_decades": 1.5}, {"celsius": 250, "log10_per_second": {"r²SCAN+rVV10": 7.3, "HSE06-D3(BJ)": 7.0, "rev-vdW-DF2": 7.9, "RPBE": 7.7}, "spread_in_decades": 0.9}, {"celsius": 600, "log10_per_second": {"r²SCAN+rVV10": 9.5, "HSE06-D3(BJ)": 9.3, "rev-vdW-DF2": 9.8, "RPBE": 9.7}, "spread_in_decades": 0.5}]}]}, "notes": ["A separate search over sites and conformers found no product of this equation alone that lies more than 0.05 eV below this path's."], "states": {"about": "All of these are r²SCAN+rVV10's, unless a key names another method. An atom's number is its place in the cell, and a bonded neighbour is any atom within about 1.3 times the sum of the covalent radii, which at a saddle can be a mere contact. Energies count from the surface before the step, with any arriving gas far away. An imaginary wavenumber is from DFT's curvature along a direction that the optimiser's model gave, so its size is roughly a lower limit. Stiff vibrations are the harmonic ones above 1300 cm⁻¹, of the atoms around the reacting bonds alone. A slab's gap and edges are those of the whole thin slab at its k-points, surface states and underside included, so they aren't the material's own. Those points omit Γ, so they can overstate even the slab's gap, and serve only to compare states. Where a molecule has no bound empty level, its LUMO is a state of its box. The dipole is the whole cell's, and is positive where its positive end is on top. Bader's charges are from VASP's smooth valence density, in basins that critic2 found, and in tests lay up to 0.23 e from those of our DFT code (about 6% of Si's, and 10% of H's). ", "in_order": [{"state": "the surface before the step", "is": "a minimum", "lengths_Å": {"Ga51–Sb55": 2.64}, "stiff_vibrations_per_cm": [1944], "bonded_neighbours_Å": {"Ga51": "Sb57 2.59, Sb45 2.60, Sb55 2.64", "Sb55": "H62 1.71, Ga51 2.64, Ga40 2.66, Ga49 2.73"}, "bader_charges_e": {"Ga51": 0.34, "Sb55": 0.02}, "gap_eV": {"r²SCAN+rVV10": 1.32, "HSE06-D3(BJ)": 1.66}, "band_edges_from_the_vacuum_eV": {"r²SCAN+rVV10": {"highest_filled": -5.32, "lowest_empty": -4.0}, "HSE06-D3(BJ)": {"highest_filled": -5.45, "lowest_empty": -3.78}}, "dipole_e_Å": -0.18}, {"state": "the arriving gas", "is": "a molecule of HCl", "lengths_Å": {"Cl63–H64": 1.28}, "stiff_vibrations_per_cm": [2979], "bonded_neighbours_Å": {"Cl63": "H64 1.28", "H64": "Cl63 1.28"}, "bader_charges_e": {"Cl63": -0.3, "H64": 0.3}, "homo_lumo_gap_eV": {"r²SCAN+rVV10": 7.79, "HSE06-D3(BJ)": 8.3}}, {"state": "the path's start", "is": "a minimum", "energy_eV": -0.64, "lengths_Å": {"Sb55–H64": 3.34, "Cl63–H64": 1.38, "Ga51–Cl63": 2.6, "Ga51–Sb55": 2.65}, "stiff_vibrations_per_cm": [1759, 1947], "bonded_neighbours_Å": {"Ga51": "Cl63 2.60, Sb45 2.62, Sb57 2.62, Sb55 2.65", "Sb55": "H62 1.71, Ga40 2.61, Ga51 2.65, Ga49 2.67", "Cl63": "H64 1.38, Ga51 2.60", "H64": "Cl63 1.38"}, "bader_charges_e": {"Ga51": 0.47, "Sb55": 0.02, "Cl63": -0.46, "H64": 0.42, "sum over the atoms from the gas": -0.04}, "gap_eV": {"r²SCAN+rVV10": 1.34, "HSE06-D3(BJ)": 1.67}, "dipole_e_Å": -0.08}, {"state": "the saddle", "is": "a saddle", "energy_eV": 0.12, "lengths_Å": {"Sb55–H64": 1.95, "Cl63–H64": 1.69, "Ga51–Cl63": 2.38, "Ga51–Sb55": 2.95}, "angles_deg": {"Cl63–H64–Sb55": 171, "Ga51–Sb55–H64": 45}, "imaginary_wavenumber_per_cm": 502, "stiff_vibrations_per_cm": [1951], "bonded_neighbours_Å": {"Ga51": "Cl63 2.38, Sb57 2.59, Sb45 2.61, Sb55 2.95", "Sb55": "H62 1.71, H64 1.95, Ga40 2.71, Ga49 2.72, Ga51 2.95", "Cl63": "H64 1.69, Ga51 2.38", "H64": "Cl63 1.69, Sb55 1.95"}, "bader_charges_e": {"Ga51": 0.57, "Sb55": 0.09, "Cl63": -0.5, "H64": 0.06, "sum over the atoms from the gas": -0.44}, "gap_eV": {"r²SCAN+rVV10": 1.33, "HSE06-D3(BJ)": 1.67}, "dipole_e_Å": -0.29}, {"state": "the path's end", "is": "a minimum", "energy_eV": -0.48, "lengths_Å": {"Sb55–H64": 1.75, "Cl63–H64": 3.02, "Ga51–Cl63": 2.18, "Ga51–Sb55": 3.64}, "stiff_vibrations_per_cm": [1749, 1960], "bonded_neighbours_Å": {"Ga51": "H64 1.94, Cl63 2.18, Sb57 2.60, Sb45 2.62", "Sb55": "H62 1.71, H64 1.75, Ga40 2.66, Ga49 2.73", "Cl63": "Ga51 2.18", "H64": "Sb55 1.75, Ga51 1.94"}, "bader_charges_e": {"Ga51": 0.72, "Sb55": 0.44, "Cl63": -0.6, "H64": -0.32, "sum over the atoms from the gas": -0.92}, "gap_eV": {"r²SCAN+rVV10": 1.32, "HSE06-D3(BJ)": 1.66}, "dipole_e_Å": -0.34, "other_bonds_since_the_reactants": "Ga51–H64 formed"}]}, "structures": {"about": "Positions in Å of the reacting groups and the atoms that hold them, with the vacuum along +z. The minima and saddles are r²SCAN+rVV10's. The slab is periodic in its plane, so two bonded atoms may be printed a cell apart.", "the path's start": "Ga40 6.47 6.21 12.61; Sb45 8.63 1.46 12.73; Ga49 4.20 3.14 14.81; Ga51 8.74 3.27 14.62; Sb55 6.45 4.58 14.65; Sb57 10.80 4.77 15.25; H62 6.53 5.59 16.03; Cl63 8.09 1.91 16.74; H64 6.71 1.91 16.64", "the saddle": "Ga40 6.51 6.11 12.66; Sb45 8.61 1.46 12.68; Ga49 4.02 3.08 14.89; Ga51 9.01 3.16 14.62; Sb55 6.37 4.45 14.80; Sb57 10.83 4.89 15.23; H62 6.47 5.57 16.10; Cl63 8.35 1.97 16.57; H64 7.31 3.06 15.80", "the path's end": "Ga40 6.47 6.20 12.63; Sb45 8.63 1.47 12.71; Ga49 3.95 2.97 14.90; Ga51 9.25 2.83 14.86; Sb55 6.10 4.66 14.77; Sb57 10.85 4.84 15.24; H62 6.21 5.71 16.11; Cl63 8.82 1.66 16.64; H64 7.67 3.95 15.05"}, "run_times": ["search for the lowest product with the learned potential PET-MAD and D3(BJ), 2 runs (62 to 64 atoms): 142 to 188 s each on 16 vCPUs (AMD EPYC).", "r²SCAN+rVV10 relaxation in VASP, with the learned potential PET-MAD choosing the steps, 8 runs (60 to 64 atoms): 709 to 1,356 s each on 32 vCPUs (AMD EPYC, Intel Xeon).", "r²SCAN+rVV10 single point in VASP, after a rough start in RPBE, 11 runs (60 to 64 atoms): 1,208 to 7,202 s each on 32 vCPUs (AMD EPYC, Intel Xeon).", "r²SCAN+rVV10 relaxation of a molecule in VASP, with the learned potential PET-MAD choosing the steps (2 atoms): 57 s on 8 vCPUs (AMD EPYC).", "r²SCAN+rVV10 single point of a molecule in VASP, after a rough start in RPBE (2 atoms): 91 s on 8 vCPUs (AMD EPYC).", "relaxations with the learned potential PET-MAD and D3(BJ) (62 atoms): 66 s on 8 vCPUs (AMD EPYC).", "search for the step's paths with the learned potential PET-MAD and D3(BJ) (64 atoms): 1,458 s on 16 vCPUs (AMD EPYC).", "starts for a second search with the learned potential PET-MAD and D3(BJ) (64 atoms): 182 s on 8 vCPUs (AMD EPYC).", "searches for saddles and their ends with a learned potential, and not DFT (64 atoms): 45 s on one shared H100.", "single points on a second search's paths with the learned potential PET-MAD and D3(BJ) (64 atoms): 45 s on 4 vCPUs (AMD EPYC).", "r²SCAN+rVV10 search for saddles and their ends in VASP, with the learned potential PET-MAD choosing the steps (64 atoms): 9,694 s on 32 vCPUs (Intel Xeon).", "rev-vdW-DF2 single point of a molecule in VASP, after a rough start in RPBE (2 atoms): 48 s on 8 vCPUs (AMD EPYC).", "RPBE single point of a molecule in VASP, after a rough start in RPBE (2 atoms): 26 s on 8 vCPUs (AMD EPYC).", "HSE06-D3(BJ) single point of a molecule in VASP, after a rough start in RPBE (2 atoms): 37 s on 8 vCPUs (AMD EPYC).", "rev-vdW-DF2 single point in VASP, after a rough start in RPBE, 4 runs (62 to 64 atoms): 750 to 1,666 s each on 32 vCPUs (AMD EPYC, Intel Xeon).", "RPBE single point in VASP, after a rough start in RPBE, 4 runs (62 to 64 atoms): 634 to 862 s each on 32 vCPUs (AMD EPYC, Intel Xeon).", "HSE06-D3(BJ) single point in VASP, after a rough start in RPBE, 4 runs (62 to 64 atoms): 9,061 to 18,889 s each on 32 vCPUs (AMD EPYC, Intel Xeon).", "r²SCAN+rVV10 force constants by finite differences in VASP, 4 runs (62 to 64 atoms): 9,353 to 20,282 s each on 32 vCPUs (AMD EPYC, Intel Xeon).", "r²SCAN+rVV10 force constants by finite differences in VASP (2 atoms): 359 s on 8 vCPUs (AMD EPYC)."]}